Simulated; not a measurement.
{"formula": "CoRuIr6", "space_group": "P4/mmm", "property": "electric field gradients and quadrupole couplings", "method": {"name": "r²SCAN", "program": "dft", "known_error": "These runs use the DFT code's usual PAW data, as the ground state did."}, "notes": ["The gradients are for atoms at rest. Vzz is the tensor's principal value of largest size. A coupling is the size of eQVzz/h, for the isotope's tabulated quadrupole moment Q (Stone, IAEA, INDC(NDS)-0833, 2021). A site's number counts its element's sites in the structure's order.", "Spin–orbit coupling is left out, which can move the gradients at and beside Ir. In our tests it moved some heavy elements' by next to nothing, and Bi's in Bi₂Se₃ by over half.", "The remaining notes are on the crystal's structure and ground state.", "r²SCAN puts the magnetic metals Cr, Fe and Co too low in energy beside many of their compounds, so one that has been made can seem unstable, most of all where that element is among its competing phases.", "r²SCAN can give a metal moments that are too large, or that the real one lacks, and can choose the wrong order."], "caution": "Some of these results are doubtful; see the notes after them.", "structure": {"cell": {"a": 3.808, "c": 7.604}, "sites": [["Co", "1a", 0, 0, 0], ["Ru", "1b", 0, 0, 0.5], ["Ir", "1c", 0.5, 0.5, 0], ["Ir", "1d", 0.5, 0.5, 0.5], ["Ir", "4i", 0, 0.5, 0.2495]], "relaxed_in": "r²SCAN", "starting_structure": "a calculated one from the Alexandria database"}, "values": {"sites": {"Co": {"Vzz_1e21_V_per_m2": 3.33, "asymmetry": 0.36, "isotope": "59Co", "quadrupole_coupling_size_MHz": 33.8, "highest_NQR_line_MHz": 7.15}, "Ru": {"Vzz_1e21_V_per_m2": 0.36, "asymmetry": 0.82, "isotope": "101Ru", "quadrupole_coupling_size_MHz": 4.03, "highest_NQR_line_MHz": 1.1}, "Ir1": {"Vzz_1e21_V_per_m2": -7.04, "asymmetry": 0.03, "Vzz_axis": "along c", "isotope": "191Ir", "quadrupole_coupling_size_MHz": 139, "highest_NQR_line_MHz": 69.4}, "Ir2": {"Vzz_1e21_V_per_m2": -0.93, "asymmetry": 0.26, "Vzz_axis": "along c", "isotope": "191Ir", "quadrupole_coupling_size_MHz": 18.3, "highest_NQR_line_MHz": 9.24}, "Ir3": {"Vzz_1e21_V_per_m2": -5.02, "asymmetry": 0.12, "Vzz_axis": "at right angles to c", "isotope": "191Ir", "quadrupole_coupling_size_MHz": 99.1, "highest_NQR_line_MHz": 49.7}}}, "ground_state": {"method": "r²SCAN", "program": "dft", "energy_above_hull_meV_per_atom": 9, "magnetic_order": "antiferromagnetic"}, "notes_on_the_results": {"notes": ["At Ir2, a coarser mesh of k-points changes the gradient by 17%.", "By Löwdin's projections in the DFT code, Ir1's d orbitals hold 7.92 electrons, and dxy + dx²−y² − (dxz + dyz)/2 − dz² is +0.07, with z along the axis of Vzz; Ir2's d orbitals hold 7.85 electrons, and dxy + dx²−y² − (dxz + dyz)/2 − dz² is +0.01, with z along the axis of Vzz; Ir3's d orbitals hold 7.88 electrons, and dxy + dx²−y² − (dxz + dyz)/2 − dz² is +0.03, with z along the axis of Vzz. These counts move charge from anions to cations, so they compare only between sites with like neighbours, and to about 0.03 electron. A positive imbalance makes Vzz more positive, but uneven p orbitals, which aren't counted, often outweigh it.", "The gradient at Ir1, Ir2 and Ir3 is less sure than the known error says.", "At Co and Ru, a coarser mesh of k-points may change the gradient by up to a quarter, or by 0.04 × 10²¹ V/m² where it is small.", "The gradients are those of the magnetic state, whose order, uneven filling of the orbitals or slight distortion can give a site a gradient or an asymmetry that the structure's symmetry forbids. Where it makes a site's atoms differ, the largest is given. Vzz runs from −5.02 to −4.34 at Ir3. An NQR line leaves out the hyperfine field of that order, which would split it.", "Where the asymmetry is near 1, Vzz's sign and axis say little."]}, "run_times": {"this_property": ["r²SCAN single point with electric field gradients (16 atoms, 882 k-points, spin-polarised): 2.1 min on 16 vCPUs (Intel Xeon).", "r²SCAN single point with electric field gradients on a coarser k-mesh as a check (16 atoms, 400 k-points, spin-polarised): 1.9 min on 16 vCPUs (Intel Xeon).", "r²SCAN single point (16 atoms, 400 k-points, spin-polarised): 49 s on 16 vCPUs (AMD EPYC).", "Together these used 78 vCPU-minutes."]}}